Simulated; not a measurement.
{"formula": "K2PaWO6", "space_group": "Fm-3m", "property": "band gap", "method": {"name": "HSE06, without phonons or spin–orbit coupling", "program": "The DFT code, with its own PAW data", "known_error": "In our one test on a magnet of a 4d or 5d metal HSE06's gap was about 2 eV wider than the measured one, and in 44 magnetic insulators of 3d metals it missed by 0.7 eV on average."}, "notes": ["Spin–orbit coupling, which is left out, may narrow this gap, as it does those of UO₃'s forms by 0.4 to 1.0 eV (Wei et al., 2025).", "Without it, HSE06's gaps for four of those are 0.3 to 1.3 eV wider than the measured ones.", "HSE06 with spin–orbit coupling isn't set up here for magnets.", "An atomic sphere holds only a third to three quarters of a 4d or 5d ion's spin.", "The remaining notes are on the crystal's structure and ground state.", "Few compounds of Pa have been made, so a missing competing phase is likelier than usual.", "Without a U, r²SCAN can turn an insulating oxide or halide with moments into a metal.", "The magnetic orders were compared without spin–orbit coupling, which is strong on W, and can change which is lowest.", "r²SCAN can give a metal moments that are too large, or that the real one lacks, and can choose the wrong order."], "caution": "Some of these results are doubtful; see the notes after them.", "values": {"band_gap_eV": 0.33, "gap_type": null, "least_direct_gap_eV": null, "band_gap_with_spin_orbit_eV": null, "sizes_of_the_largest_moments_within_atomic_spheres_μB": {"W": 0.49, "Pa": 0.1}}, "structure": {"cell": {"a": 8.301}, "sites": [["K", "8c", 0.25, 0.25, 0.25], ["Pa", "4a", 0, 0, 0], ["W", "4b", 0.5, 0.5, 0.5], ["O", "24e", 0.2638, 0, 0]], "relaxed_in": "r²SCAN", "starting_structure": "a calculated one from the Alexandria database"}, "ground_state": {"method": "r²SCAN", "program": "dft", "energy_above_hull_meV_per_atom": 64, "band_gap_eV": 0.0, "band_gap_with_spin_orbit_eV": 0.0, "magnetic_order": "ferromagnetic"}, "notes_on_the_results": {"notes": ["By itself the majority spin has a gap of 0.33 eV, and the minority spin one of 4.29.", "The band edges were sought over the whole zone, but the least direct gap wasn't.", "HSE06's state is the lowest that the DFT code found in a search among other orbitals, spin states and valences, in the ground state's cell and magnetic order.", "It lies 11 meV per atom below the state that HSE06 reaches without a search, which has no gap.", "Its electrons have less symmetry than the structure, which wasn't relaxed in that state.", "A distortion would probably widen the gap.", "The search can miss a lower state, and doesn't try orders of the charges or orbitals that need a larger cell.", "The gap is from a k-mesh of 125 points, and changes by under 1% on one of 343.", "HSE06 can hold up moments and open a false gap in a compound of a 4d or 5d metal that is really a metal, as many ruthenates and molybdates are.", "The remaining notes are on the crystal's structure and ground state.", "The crystal's relaxation began in space group I4/mmm with 10 atoms in the primitive cell, and ended within 0.03 Å of the higher symmetry of space group Fm-3m.", "The W ions lie on a symmetry axis and, by a rough count from the net moment, may have their d level partly filled. Uniform strains that split it led to no clearly lower state, but no run started from a Jahn–Teller distortion that alternates from ion to ion. So r²SCAN could have missed a gap that needs such a distortion, or an order of the orbitals or charges."]}, "run_times": {"this_property": ["HSE06 single point (10 atoms, 5×5×5 k-mesh, spin-polarised): 43 s on 16 vCPUs (Intel Xeon).", "HSE06 search for a lower state of the electrons (10 atoms, 5×5×5 k-mesh, spin-polarised): 22 min on 16 vCPUs (Intel Xeon).", "HSE06 single point with a search for the band edges (10 atoms, 5×5×5 k-mesh, spin-polarised): 37 s on 16 vCPUs (Intel Xeon).", "HSE06 single point with a search for the band edges, on a denser k-mesh (10 atoms, 7×7×7 k-mesh, spin-polarised): 1.7 min on 16 vCPUs (Intel Xeon).", "Together these used 6.7 vCPU-hours."]}}